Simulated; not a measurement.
{"formula": "MgInCrO4", "space_group": "P4_122", "property": "phonon spectrum", "method": {"name": "harmonic phonons by finite displacements in r²SCAN+U", "program": "The DFT code for the forces and phonopy 4.13 for the interpolation, with our own scripts for the force constants and sums", "known_error": "In our tests of r²SCAN on magnetic insulators, mostly with a U, the highest optical frequency at Γ, without any longitudinal shift, was typically 1% from the measured one and at worst 35% (17 crystals), and the entropy, which lacks the spins' part, up to 22% too low (4)."}, "notes": ["The force constants are from frozen waves at 6 distinct wavevectors, on a superlattice that is at least 12 Å across.", "The LO–TO splitting is from Born charges and ε∞ found by perturbation theory with PBEsol+U, on the crystal as relaxed in PBEsol+U, with a U of 2.8 eV on Cr, so the longitudinal modes and the highest frequency are less sure than the rest.", "The sums over the modes are given whether or not the crystal survives to each temperature, and leave out anharmonicity, thermal expansion and the spins' part.", "An instability between the calculated wavevectors could be missed, as could a weak one to a uniform strain.", "The Debye temperature is that of a Debye spectrum with the same mean frequency, and can lie far from the usual one, which rests on the sound waves.", "The dispersion's lines are in the reciprocal axes of the conventional cell, and run from Γ up to the wave that doubles the primitive cell. A point with * is interpolated, which is least sure for the lowest branches, and can make a real mode imaginary. At ζ = 0 the longitudinal modes have their shift for that direction.", "The remaining notes are on the crystal's structure and ground state.", "In our tests on oxides, the gap in r²SCAN with a U missed measured ones by 0.5 eV on average, and was about as often too wide as too narrow.", "r²SCAN+U can choose the wrong magnetic order, or give one to a crystal that really has none."], "structure": {"cell": {"a": 6.083, "c": 8.568}, "sites": [["Mg", "4a", 0, 0.2488, 0], ["In", "4c", 0.2505, 0.2505, 0.375], ["Cr", "4b", 0.5, 0.2495, 0], ["O", "8d", 0.0292, 0.259, 0.7579], ["O", "8d", 0.2583, 0.4753, 0.983]], "relaxed_in": "r²SCAN+U (U = 1 eV on Cr)", "starting_structure": "a calculated one from the Open Quantum Materials Database"}, "values": {"has_imaginary_modes": false, "highest_frequency_cm-1": 715, "optical_frequencies_at_gamma_cm-1": [116, 119, 119, 120, 148, 149, 149, 156, 156, 165, 172, 172, 184, 184, 215, 215, 218, 268, 270, 270, 277, 277, 281, 297, 299, 320, 321, 321, 321, 335, 346, 359, 376, 376, 381, 381, 387, 388, 397, 403, 403, 408, 408, 414, 423, 436, 436, 436, 440, 440, 440, 446, 446, 447, 462, 469, 472, 474, 493, 493, 493, 526, 526, 526, 532, 585, 587, 590, 596, 597, 599, 599, 604, 604, 621, 662, 662, 675, 686, 686, 706], "frequencies_at_zone_boundary_cm-1": {"X": [73, 82, 101, 108, 124, 127, 129, 130, 136, 139, 156, 161, 176, 180, 191, 207, 209, 222, 224, 225, 235, 240, 253, 267, 296, 305, 315, 319, 322, 331, 332, 337, 346, 350, 358, 364, 371, 372, 373, 373, 379, 394, 397, 408, 408, 413, 417, 417, 426, 426, 427, 435, 439, 441, 449, 454, 457, 461, 462, 469, 479, 493, 507, 517, 521, 525, 548, 549, 584, 589, 590, 592, 594, 597, 604, 610, 635, 645, 667, 682, 682, 690, 696, 715], "Z": [77, 77, 78, 78, 118, 118, 132, 132, 133, 133, 144, 144, 183, 183, 187, 187, 203, 203, 228, 228, 231, 231, 241, 241, 295, 295, 316, 316, 322, 322, 333, 333, 359, 359, 369, 369, 373, 373, 384, 384, 385, 385, 398, 398, 419, 419, 424, 424, 431, 431, 432, 432, 442, 442, 448, 448, 460, 460, 461, 461, 500, 500, 515, 515, 516, 516, 527, 527, 593, 593, 596, 596, 598, 598, 599, 599, 642, 642, 671, 671, 690, 690, 703, 703], "R": [92, 92, 95, 95, 106, 106, 108, 108, 139, 139, 175, 175, 178, 178, 184, 184, 203, 203, 256, 256, 278, 278, 280, 280, 284, 284, 285, 285, 307, 307, 337, 337, 349, 349, 367, 367, 368, 368, 378, 378, 384, 384, 397, 397, 410, 410, 419, 419, 427, 427, 433, 433, 441, 441, 448, 448, 465, 465, 465, 465, 482, 482, 509, 509, 527, 527, 542, 542, 588, 588, 592, 592, 594, 594, 610, 610, 651, 651, 654, 654, 700, 700, 706, 706], "M": [111, 116, 116, 117, 119, 119, 119, 122, 157, 158, 158, 159, 173, 182, 182, 188, 246, 257, 257, 258, 271, 273, 273, 276, 279, 288, 288, 297, 298, 315, 315, 327, 340, 353, 353, 360, 378, 378, 378, 385, 385, 386, 391, 405, 409, 415, 415, 420, 424, 429, 429, 430, 441, 443, 447, 447, 448, 452, 452, 464, 488, 514, 514, 514, 541, 542, 542, 553, 580, 588, 588, 588, 591, 595, 595, 612, 651, 662, 662, 663, 667, 685, 685, 712], "A": [116, 116, 116, 116, 118, 118, 124, 124, 153, 153, 157, 157, 187, 187, 208, 208, 228, 228, 232, 232, 257, 257, 258, 258, 306, 306, 311, 311, 316, 316, 339, 339, 347, 347, 359, 359, 360, 360, 381, 381, 383, 383, 393, 393, 410, 410, 415, 415, 422, 422, 439, 439, 443, 443, 445, 445, 450, 450, 460, 460, 491, 491, 527, 527, 540, 540, 545, 545, 584, 584, 588, 588, 594, 594, 599, 599, 664, 664, 666, 666, 667, 667, 704, 704]}, "dispersion_cm-1": {"(ζ, 0, 0)": {"ζ = 0": [0, 0, 0, 116, 119, 119, 120, 148, 149, 149, 156, 156, 165, 172, 183, 184, 184, 215, 215, 218, 268, 270, 270, 277, 278, 281, 297, 299, 320, 321, 321, 321, 335, 346, 359, 376, 376, 381, 381, 387, 388, 397, 403, 403, 408, 411, 414, 423, 436, 436, 439, 440, 440, 444, 446, 447, 462, 469, 472, 474, 486, 493, 493, 501, 526, 526, 532, 550, 585, 587, 590, 596, 597, 599, 604, 604, 621, 661, 662, 673, 675, 686, 706, 706], "ζ = 1/4*": [38, 56, 96, 108, 119, 121, 125, 140, 141, 142, 146, 162, 174, 176, 184, 195, 204, 215, 221, 233, 242, 247, 257, 262, 302, 303, 309, 310, 315, 322, 330, 332, 341, 345, 364, 364, 368, 380, 382, 384, 389, 393, 395, 402, 406, 411, 416, 423, 430, 432, 432, 440, 441, 442, 445, 448, 462, 465, 470, 471, 476, 490, 504, 511, 523, 527, 538, 552, 585, 586, 590, 594, 596, 598, 604, 615, 617, 656, 671, 674, 677, 684, 702, 712], "ζ = 1/2": [73, 82, 101, 108, 124, 127, 129, 130, 136, 139, 156, 161, 176, 180, 191, 207, 209, 222, 224, 225, 235, 240, 253, 267, 296, 305, 315, 319, 322, 331, 332, 337, 346, 350, 358, 364, 371, 372, 373, 373, 379, 394, 397, 408, 408, 413, 417, 417, 426, 426, 427, 435, 439, 441, 449, 454, 457, 461, 462, 469, 479, 493, 507, 517, 521, 525, 548, 549, 584, 589, 590, 592, 594, 597, 604, 610, 635, 645, 667, 682, 682, 690, 696, 715]}, "(ζ, ζ, 0)": {"ζ = 0": [0, 0, 0, 116, 119, 119, 120, 148, 149, 149, 156, 156, 165, 172, 183, 184, 184, 215, 215, 218, 268, 270, 270, 277, 278, 281, 297, 299, 320, 321, 321, 321, 335, 346, 359, 376, 376, 381, 381, 387, 388, 397, 403, 403, 408, 411, 414, 423, 436, 436, 439, 440, 440, 444, 446, 447, 462, 469, 472, 474, 486, 493, 493, 501, 526, 526, 532, 550, 585, 587, 590, 596, 597, 599, 604, 604, 621, 661, 662, 673, 675, 686, 706, 706], "ζ = 1/4*": [76, 79, 117, 118, 118, 120, 121, 127, 134, 145, 153, 154, 180, 186, 195, 200, 204, 226, 229, 229, 232, 236, 282, 283, 285, 288, 300, 321, 321, 323, 331, 336, 342, 344, 363, 364, 369, 379, 379, 380, 382, 393, 396, 405, 406, 409, 415, 423, 427, 430, 435, 437, 440, 442, 443, 452, 457, 459, 463, 465, 481, 503, 507, 510, 527, 534, 535, 554, 583, 587, 591, 593, 594, 596, 603, 613, 626, 662, 666, 668, 677, 686, 697, 712], "ζ = 1/2": [111, 116, 116, 117, 119, 119, 119, 122, 157, 158, 158, 159, 173, 182, 182, 188, 246, 257, 257, 258, 271, 273, 273, 276, 279, 288, 288, 297, 298, 315, 315, 327, 340, 353, 353, 360, 378, 378, 378, 385, 385, 386, 391, 405, 409, 415, 415, 420, 424, 429, 429, 430, 441, 443, 447, 447, 448, 452, 452, 464, 488, 514, 514, 514, 541, 542, 542, 553, 580, 588, 588, 588, 591, 595, 595, 612, 651, 662, 662, 663, 667, 685, 685, 712]}, "(0, 0, ζ)": {"ζ = 0": [0, 0, 0, 116, 119, 119, 120, 148, 149, 149, 156, 156, 171, 172, 172, 184, 190, 215, 215, 218, 269, 270, 270, 277, 277, 281, 297, 299, 320, 321, 321, 321, 337, 346, 359, 376, 376, 381, 381, 387, 388, 397, 403, 403, 408, 408, 423, 427, 436, 436, 436, 440, 440, 446, 446, 446, 447, 469, 472, 474, 493, 493, 493, 520, 526, 526, 526, 532, 586, 587, 590, 597, 599, 599, 604, 604, 621, 662, 662, 675, 686, 686, 689, 706], "ζ = 1/4*": [40, 41, 62, 104, 106, 123, 124, 143, 143, 145, 149, 152, 177, 177, 179, 186, 193, 216, 217, 223, 233, 253, 257, 258, 287, 298, 307, 315, 318, 320, 324, 332, 348, 352, 361, 370, 377, 379, 385, 386, 386, 396, 397, 398, 411, 415, 424, 424, 431, 432, 435, 439, 443, 444, 445, 450, 451, 461, 467, 471, 495, 496, 502, 518, 522, 523, 527, 529, 589, 590, 593, 597, 597, 599, 602, 602, 627, 653, 674, 674, 678, 691, 697, 705], "ζ = 1/2": [77, 77, 78, 78, 118, 118, 132, 132, 133, 133, 144, 144, 183, 183, 187, 187, 203, 203, 228, 228, 231, 231, 241, 241, 295, 295, 316, 316, 322, 322, 333, 333, 359, 359, 369, 369, 373, 373, 384, 384, 385, 385, 398, 398, 419, 419, 424, 424, 431, 431, 432, 432, 442, 442, 448, 448, 460, 460, 461, 461, 500, 500, 515, 515, 516, 516, 527, 527, 593, 593, 596, 596, 598, 598, 599, 599, 642, 642, 671, 671, 690, 690, 703, 703]}}, "density_of_states": {"bin_width_cm-1": 40, "percent_of_modes": [0, 1, 5, 7, 6, 5, 5, 5, 7, 10, 11, 9, 4, 5, 7, 3, 5, 4]}, "mean_frequency_cm-1": 386, "mean_frequency_by_element_cm-1": {"Mg": 340, "In": 173, "Cr": 324, "O": 467}, "debye_temperature_of_the_mean_frequency_K": 741, "widest_gap_cm-1": 26, "branch_groups": [{"branches": 68, "range_cm-1": [0, 554], "kinetic_energy_percent": {"O": 49, "Mg": 17, "Cr": 17, "In": 17}}, {"branches": 16, "range_cm-1": [580, 715], "kinetic_energy_percent": {"O": 93}}], "zero_point_energy_meV_per_atom": 71.8, "vibrational_free_energy_meV_per_atom": {"50 K": 72, "100 K": 71, "200 K": 64, "298 K": 51, "600 K": -25, "1000 K": -181}, "vibrational_entropy_J_per_K_mol_atoms": {"50 K": 0.7, "100 K": 3.1, "200 K": 9.9, "298 K": 16.4, "600 K": 31.1, "1000 K": 43.2}, "isochoric_heat_capacity_J_per_K_mol_atoms": {"50 K": 1.8, "100 K": 5.9, "200 K": 13.9, "298 K": 18.5, "600 K": 23.0, "1000 K": 24.2}, "isochoric_specific_heat_at_298_K_J_per_g_K": 0.506, "mean_on_site_force_constant_N_per_m": {"Mg": 181, "In": 294, "Cr": 376, "O": 225}, "rms_displacement_along_one_axis_at_298_K_Å": {"Mg": 0.071, "In": 0.065, "Cr": 0.058, "O": 0.072}, "rms_displacement_along_one_axis_at_0_K_Å": {"Mg": 0.048, "In": 0.033, "Cr": 0.035, "O": 0.052}, "rms_displacement_by_axis_at_298_K_Å": {"Mg": {"c": 0.072, "perpendicular to c": 0.07}, "In": {"c": 0.067, "perpendicular to c": 0.065}, "Cr": {"c": 0.058, "perpendicular to c": 0.058}, "O": {"c": 0.072, "perpendicular to c": 0.071}}}, "ground_state": {"method": "r²SCAN+U", "program": "dft", "energy_above_hull_meV_per_atom": 24, "magnetic_order": "antiferromagnetic"}, "notes_on_the_results": {"notes": ["The optical frequencies at Γ are without the shift of the longitudinal modes, which takes none above the highest.", "The zone's boundary is listed only where a wave doubles the cell. The softest mode there has 55% of its kinetic energy on In, 21% on Cr and 20% on O, and moves the atoms mostly perpendicular to c.", "The forces are those of its calculated antiferromagnetic order at 0 K."]}, "run_times": {"this_property": ["r²SCAN+U single point, 101 runs (spin-polarised): from 44 s (56 atoms, 64 k-points) to 4.0 min (112 atoms, 32 k-points) on 16 vCPUs, summing to 3.7 h.", "PBEsol+U single point, 2 runs (56 atoms, spin-polarised): 15 s (3×3×3 k-mesh) and 27 s (54 k-points) on 16 vCPUs (AMD EPYC).", "PBEsol+U relaxation (56 atoms, 3×3×3 k-mesh, spin-polarised, 5 steps): 20 s on 16 vCPUs (AMD EPYC).", "PBEsol+U single point with band energies, 2 runs (56 atoms, 54 k-points, spin-polarised): 67 s (bands at 24 k-points) and 85 s (bands at 53 k-points) on 16 vCPUs (AMD EPYC).", "PBEsol+U DFPT permittivity and Born charges with their ground state (56 atoms, 36 k-points, further k-points of its own for the field's response, spin-polarised): 2.8 min on 16 vCPUs (AMD EPYC).", "phonopy, phonon spectrum and thermal properties from given force constants (28 atoms): 4 s on 4 vCPUs (AMD EPYC).", "phonopy, phonon density of states from given force constants (28 atoms): 2 s on 4 vCPUs (AMD EPYC).", "phonopy, phonon dispersion from given force constants (28 atoms): 2 s on 4 vCPUs (AMD EPYC).", "Together these used 60 vCPU-hours."]}}